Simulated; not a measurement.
{"series": "Loss of X from BHX2 as a radical, in the gas", "what_changes": "the ligand X", "about": "These values are gathered from the members' own records, and the series may have further members that aren't given here. A pair of members is compared in the methods that have both. The methods disagree on it if two put it in opposite orders, each by more than any stated margin, and it's otherwise too close to tell if one is within that margin. Signs are counted likewise. A percentage is null where the mean size is within the margin. Agreement between methods doesn't show that they're right.", "quantities": [{"quantity": "the reaction's enthalpy at 298 K, in kJ/mol", "methods_and_checks": ["Single points, in Gaussian bases, on PBE0-D3(BJ) structures, with shared vibrational and spin–orbit terms. CCSD(T) is in a triple-zeta basis, with MP2's correction to quadruple zeta. A member may never have been made. The check that follows covers only the members that are marked as within it. On 36 measured main-group bond enthalpies (nearly all to H, halogens or alkyls, and none of them to Ga or In), ωB97M-V is off by a mean of 10 kJ/mol (3.1%), and passes the marks that were set beforehand."], "members": [{"member": "BHMe2 (X = Me)", "ωB97M-V": 444.6, "PBE0-D3(BJ)": 428.4, "r²SCAN-D4": 407.4, "ωB97M(2)": 442.0, "CCSD(T)": 432.5}, {"member": "BHEt2 (X = Et)", "ωB97M-V": 426.8, "PBE0-D3(BJ)": 407.9, "r²SCAN-D4": 387.6, "ωB97M(2)": 425.6, "CCSD(T)": 418.0}, {"member": "BHF2 (X = F)", "ωB97M-V": 723.4, "PBE0-D3(BJ)": 702.9, "r²SCAN-D4": 705.0, "ωB97M(2)": 718.3, "CCSD(T)": 719.6}, {"member": "BHCl2 (X = Cl)", "ωB97M-V": 517.1, "PBE0-D3(BJ)": 504.6, "r²SCAN-D4": 498.5, "ωB97M(2)": 511.5, "CCSD(T)": 502.8}, {"member": "BHBr2 (X = Br)", "ωB97M-V": 427.5, "PBE0-D3(BJ)": 425.1, "r²SCAN-D4": 419.2, "ωB97M(2)": 432.1, "CCSD(T)": 427.2}, {"member": "BHI2 (X = I)", "ωB97M-V": 337.8, "PBE0-D3(BJ)": 340.0, "r²SCAN-D4": 329.0, "ωB97M(2)": 346.4, "CCSD(T)": 341.7}, {"member": "BH(NMe2)2 (X = NMe2, dimethylamido)", "ωB97M-V": 475.0, "PBE0-D3(BJ)": 453.2, "r²SCAN-D4": 432.2, "ωB97M(2)": 474.5, "CCSD(T)": 468.7}], "agreement": {"margin": 4.0, "all methods": {"on_each_member's_sign": {"agree": 7, "disagree": 0}, "on_each_pair's_order": {"agree": 19, "disagree": 1, "too_close_to_tell": 1}}, "PBE0-D3(BJ) against ωB97M-V": {"on_each_member's_sign": {"agree": 7, "disagree": 0}, "on_each_pair's_order": {"agree": 19, "disagree": 0, "too_close_to_tell": 2}, "mean_difference": -12.9, "mean_absolute_difference_as_percent_of_the_mean_size": 2.8, "mean_absolute_difference_in_changes_between_members_as_percent_of_their_mean_size": 8.3}, "r²SCAN-D4 against ωB97M-V": {"on_each_member's_sign": {"agree": 7, "disagree": 0}, "on_each_pair's_order": {"agree": 19, "disagree": 1, "too_close_to_tell": 1}, "mean_difference": -24.8, "mean_absolute_difference_as_percent_of_the_mean_size": 5.2, "mean_absolute_difference_in_changes_between_members_as_percent_of_their_mean_size": 13.2}, "ωB97M(2) against ωB97M-V": {"on_each_member's_sign": {"agree": 7, "disagree": 0}, "on_each_pair's_order": {"agree": 20, "disagree": 0, "too_close_to_tell": 1}, "mean_difference": -0.257, "mean_absolute_difference_as_percent_of_the_mean_size": 0.8, "mean_absolute_difference_in_changes_between_members_as_percent_of_their_mean_size": 4.6}, "CCSD(T) against ωB97M-V": {"on_each_member's_sign": {"agree": 7, "disagree": 0}, "on_each_pair's_order": {"agree": 20, "disagree": 0, "too_close_to_tell": 1}, "mean_difference": -5.96, "mean_absolute_difference_as_percent_of_the_mean_size": 1.5, "mean_absolute_difference_in_changes_between_members_as_percent_of_their_mean_size": 6.0}}}, {"quantity": "the length of the bond that breaks, in Å", "methods_and_checks": ["Relaxed in PBE0-D3(BJ), in the DFT code. On 33 measured gas-phase bond lengths, PBE0-D3(BJ) is off by a mean of 0.009 Å (0.5%), and passes the marks that were set beforehand."], "members": [{"member": "BHMe2 (X = Me)", "PBE0-D3(BJ)": 1.557}, {"member": "BHEt2 (X = Et)", "PBE0-D3(BJ)": 1.561}, {"member": "BHF2 (X = F)", "PBE0-D3(BJ)": 1.313}, {"member": "BHCl2 (X = Cl)", "PBE0-D3(BJ)": 1.734}, {"member": "BHBr2 (X = Br)", "PBE0-D3(BJ)": 1.889}, {"member": "BHI2 (X = I)", "PBE0-D3(BJ)": 2.101}, {"member": "BH(NMe2)2 (X = NMe2, dimethylamido)", "PBE0-D3(BJ)": 1.416}]}]}